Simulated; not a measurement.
{"formula": "Ag2CdGeTeSe3", "space_group": "Cm", "property": "piezoelectric response", "method": {"name": "r²SCAN+rVV10, from the Berry phases and stresses of strained cells, the Born charges and the vibrations at Γ, at 0 K, with the response to a field in r²SCAN", "program": "dft", "known_error": "In our tests of r²SCAN on three crystals like wurtzite, d₃₃ was 2 to 20% from the measured one, and a soft crystal's coefficients, or those whose electrons' and atoms' parts largely cancel, can be much further off."}, "notes": ["The coefficients are the independent ones of one domain, in Voigt's notation, with x along a and y in the plane of a and b. e is for a held strain, and d for a free crystal.", "The values leave out spin–orbit coupling.", "The remaining notes are on the crystal's structure and ground state.", "r²SCAN+rVV10 puts Cu's and Ag's filled d levels too high, so such a compound's gap is typically 0.6 to 1.1 eV too narrow, and can close."], "caution": "Some of these results are doubtful; see the notes after them.", "structure": {"cell": {"a": 8.529, "b": 8.358, "c": 7.38, "beta": 124.12}, "sites": [["Ag", "4b", 0, 0.2287, 0], ["Cd", "2a", 0.4705, 0, 0.4801], ["Ge", "2a", 0.9653, 0, 0.4816], ["Te", "2a", 0.3313, 0, 0.7476], ["Se", "2a", 0.8499, 0, 0.7087], ["Se", "4b", 0.3644, 0.2721, 0.2451]], "relaxed_in": "r²SCAN+rVV10", "starting_structure": "a calculated one from the Open Quantum Materials Database"}, "values": {"largest_longitudinal_e_C_per_m2": null, "largest_longitudinal_d_pC_per_N": null, "largest_shear_d_pC_per_N": null, "size_of_hydrostatic_d_pC_per_N": null, "largest_longitudinal_g_mV_m_per_N": null, "largest_thickness_coupling_k2_percent": null, "largest_shear_thickness_coupling_k2_percent": null, "largest_clamped_film_e31f_C_per_m2": null, "largest_harvesting_figure_GPa": null, "e_C_per_m2": null, "d_pC_per_N": null}, "ground_state": {"method": "r²SCAN+rVV10", "program": "dft", "energy_above_hull_meV_per_atom": 40, "magnetic_order": "none"}, "notes_on_the_results": {"notes": ["The numbers that follow are only as calculated, and are too unsure to count as results. In r²SCAN+rVV10 the least direct gap is only 0.18 eV, under our limit of 0.3 eV, below which the response to a field may not be converged.", "Piezoelectric stress coefficients, with x along a and y in the plane of a and b: e₁₁ = 0.03, e₁₂ = 0.14, e₁₃ = 0.05, e₁₅ = 0.19, e₂₄ = −0.22, e₂₆ = −0.01, e₃₁ = 0.18, e₃₂ = −0.15, e₃₃ = 0.05 and e₃₅ = −0.05 C/m².", "Elastic constants, with the atoms free and no field: C₁₁ = 74.6, C₁₂ = 30.9, C₁₃ = 43.0, C₂₂ = 67.5, C₂₃ = 40.8, C₃₃ = 58.6, C₄₄ = 17.5, C₅₅ = 15.4, C₆₆ = 7.4, C₁₅ = 3.4, C₂₅ = 4.5, C₃₅ = 5.0 and C₄₆ = 0.3 GPa.", "The longitudinal e is largest in size along (x, y, z) = (0.83, 0.00, 0.56), at +0.23 C/m². Of that, −0.66 comes from the electrons with the atoms held, and +0.89 from the atoms' shifts.", "A plate's most nearly longitudinal thickness vibration has a coupling k² of up to 0.7%, with the plate's normal along (x, y, z) = (−0.72, 0.00, 0.70). Along it, the static permittivity with the cell held is 12.1, and the stiffness against stretching is 62 GPa. A shear thickness vibration's k² is up to 2.3%, with the normal along (x, y, z) = (−0.47, −0.47, 0.75). Its motion is along (x, y, z) = (0.75, −0.66, 0.00), with an e of 0.22 C/m² in size and a stiffness at zero field of 18.4 GPa. The static permittivity along that normal is 12.6.", "In a film that its substrate holds in the plane, the transverse coefficient e₃₁,f, which is the charge on its faces for a stretch in the plane, is up to 0.32 C/m² in size, with the film's normal along (x, y, z) = (−0.82, 0.00, 0.57). With that normal, e₃₁,f is −0.32 C/m² for a stretch along (x, y, z) = (0.00, 1.00, 0.00), against −0.28 for one across that. Of the −0.32, +0.61 comes from the electrons with the atoms held, and −0.93 from the atoms' shifts. The harvesting figure e₃₁,f²/ε is up to 0.9 GPa, with the normal along (x, y, z) = (−0.81, 0.00, 0.58), where the film's relative permittivity is 12.4.", "In size, the largest longitudinal d is 8.0 pC/N, along (x, y, z) = (−0.74, 0.00, 0.67). The largest voltage coefficient g of a plate with electrodes on its faces, which is d over the free crystal's permittivity, both along its normal, is 71.8 mV m/N, along (x, y, z) = (−0.73, 0.00, 0.68). The largest shear coefficient of any cut is 12.8 pC/N in size, with the field along b, and the shear in a plane that contains the field. The hydrostatic coefficient, which is the polarisation that an equal pressure on all sides gives, is 0.7 pC/N in size.", "The electrons' and the atoms' parts largely cancel, so e and the figures that follow from it are rough."]}, "run_times": {"this_property": ["r²SCAN+rVV10 finite-difference Γ-point phonons with their ground state (8 atoms, 180 k-points): 3.7 min on 16 vCPUs (AMD EPYC).", "r²SCAN DFPT permittivity and Born charges with their ground state (8 atoms, 180 k-points, further k-points of its own for the field's response): 2.2 min on 16 vCPUs (AMD EPYC).", "r²SCAN+rVV10 single point with Berry-phase polarisation, 9 runs (8 atoms, 384 k-points): 52 s to 1.8 min each on 16 vCPUs (AMD EPYC), summing to 11 min.", "Together these used 4.5 vCPU-hours."]}}